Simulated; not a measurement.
{"formula": "Cs2AgAu", "space_group": "Amm2", "property": "orbital make-up of the electronic states", "method": {"name": "r²SCAN, with Löwdin's projections of the states", "program": "our DFT code", "known_error": "In our tests on 61 crystals, our DFT code and VASP agreed within 0.05 eV on a centre and 1 point on a share nine times in ten, but another choice of orbitals often changes a share by 10 to 60% of itself, and typically moves a centre by 0.1 eV, or by 0.3 for an early metal's d and 0.7 for a metal's p."}, "notes": ["Our DFT code projects the states on free atoms' orbitals, made orthogonal by Löwdin's method, and our own script averages over energy, so counts and shares are approximate.", "A shell's centre is the mean energy of the middle 80% of its filled states, over all its element's atoms, and its marks are the means around their 10% and 90% points. Its count includes its share of the bonds, so a formally empty shell has one too.", "Energies are from the Fermi level, and states are counted down to −12 eV, or −17 for Cs 5p. A shell may have gaps between its marks, so its centre is a mean and needn't be a level. Weight in a distant band can pull a mark far out, and the centre too.", "Densities of states are of both spins, and are converged to about 5%, except beside narrow peaks and in dips. Those at the Fermi level are averaged over about 0.1 eV, so beside a steep edge they take in its tail.", "The empty d shell of Cs isn't projected on, though those of Ca, Sr and Ba are. So the other atoms' figures take in part of that weight, and can read up to about a fifth higher than they would beside one of those three.", "These states are calculated without spin–orbit coupling, which would split Au 5d and Cs 5p."], "caution": "Some of these results are doubtful; see the notes after them.", "values": {"filled_shells": {"Cs 5p": {"electrons_per_atom": 6.0, "centre_eV": -10.2, "lower_mark_eV": -10.5, "upper_mark_eV": -10.0}, "Ag 4d": {"electrons_per_atom": 9.9, "centre_eV": -4.27, "lower_mark_eV": -4.9, "upper_mark_eV": -3.3}, "Au 5d": {"electrons_per_atom": 9.9, "centre_eV": -3.66, "lower_mark_eV": -4.6, "upper_mark_eV": -3.2}}, "states_at_the_fermi_level_per_eV_per_atom": 0.048, "mean_states_per_eV_per_atom_in_ranges_from_the_fermi_level": {"−1.5 to 0 eV": 0.33, "−0.3 to 0 eV": 0.11, "0 to 0.3 eV": 0.072, "0 to 1.5 eV": 0.41}, "shares_at_the_fermi_level_percent": {"Au 5d": 1, "Ag 4d": 1, "the rest": 98}, "states_at_the_fermi_level_per_eV_per_atom_of_its_element": {"Ag 4d": 0.001, "Au 5d": 0.002}}, "structure": {"cell": {"a": 5.026, "b": 5.206, "c": 12.849}, "sites": [["Cs", "2a", 0, 0, 0], ["Cs", "2b", 0.5, 0, 0.2857], ["Ag", "2a", 0, 0, 0.6926], ["Au", "2b", 0.5, 0, 0.5886]], "relaxed_in": "r²SCAN", "starting_structure": "a calculated one from the Alexandria database"}, "ground_state": {"method": "r²SCAN", "program": "our DFT code", "energy_above_hull_meV_per_atom": 24, "magnetic_order": "none"}, "notes_on_the_results": {"notes": ["Within 1.5 eV of the Fermi level the density of states, per eV and atom and averaged over about 0.1 eV, is highest (0.87) at the upper end of that range. Within 1.5 eV of the Fermi level it is lowest (0.031) at +0.05 eV.", "The rest of the states lies in shells that aren't named, such as most elements' outer s, or in no orbital, as between the atoms. At the Fermi level it is so large that the named shells are a poor description. Most metals' empty p shells aren't projected on, so their neighbours' counts and shares take in part of that weight.", "The remaining notes are on the crystal's structure and ground state.", "Learned potentials relaxed some other structures of this formula and put them higher, and DFT didn't calculate them, so one may still be lower.", "The ground state's bands, in r²SCAN, touch or overlap only slightly, and that functional can close a real gap."]}, "run_times": {"this_property": ["Our DFT code, r²SCAN single point with density of states (4 atoms, 6×6×6 k-mesh, 2,548-point k-mesh for the density of states): 55 s on 16 vCPUs (Intel Xeon)."]}}